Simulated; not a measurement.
{"formula": "Fe(SO4)2", "space_group": "P-1", "property": "magnetic ground state among collinear orders", "method": {"name": "r²SCAN+rVV10", "program": "dft", "known_error": "On insulators without a U in our tests, it told rightly whether a magnet has a net moment or is an antiferromagnet in 124 of 135, missed measured ordered moments by 0.4 μB on average, and gave an order to 9 of 22 that really have none. Its competing phases and elements may have used any of our builds. Put on one zero, their energies agreed within 0.13 meV per atom in nine of ten, but about one magnetic run in fifty ended in another state."}, "notes": ["The moments are spins alone, and a site's is that within a sphere whose radius is about 0.4 of its atom's shortest bond.", "A label such as O4 counts that element's sites, in the structure's order.", "Without a U, the gap in r²SCAN+rVV10 of a compound with moments on an open d shell can be several times too narrow."], "caution": "Some of these results are doubtful; see the notes after them.", "values": {"magnetic_order": "antiferromagnetic", "kind_of_order_is_decided_in_this_method": false, "net_moment_μB_per_formula_unit": 0.0, "site_moments_μB": {"Fe": [3.47, -3.47], "O4": [0.07, -0.07], "O1": [0.07, -0.07], "O3": [0.04, -0.04]}, "list_of_orders": [{"order": "the ground state's order (spins opposed in none of the Fe–Fe pairs at 4.78 Å, all at 4.95 Å and all at 6.30 Å)", "energy_meV_per_magnetic_atom": -26}, {"order": "spins opposed in none of the Fe–Fe pairs at 4.78 Å, all at 4.95 Å and none at 6.30 Å", "energy_meV_per_magnetic_atom": -23}, {"order": "spins opposed in all of the Fe–Fe pairs at 4.78 Å, all at 4.95 Å and all at 6.30 Å", "energy_meV_per_magnetic_atom": -22}, {"order": "spins opposed in all of the Fe–Fe pairs at 4.78 Å, all at 4.95 Å and none at 6.30 Å", "energy_meV_per_magnetic_atom": -19.7}, {"order": "parallel spins", "energy_meV_per_magnetic_atom": 0}]}, "structure": {"cell": {"a": 4.777, "b": 4.953, "c": 6.297, "alpha": 90.2, "beta": 92.74, "gamma": 118.01}, "sites": [["Fe", "1a", 0, 0, 0], ["S", "2i", 0.3819, 0.6573, 0.2435], ["O", "2i", 0.2316, 0.768, 0.081], ["O", "2i", 0.26, 0.1528, 0.7653], ["O", "2i", 0.304, 0.3369, 0.1779], ["O", "2i", 0.3073, 0.6776, 0.4576]], "relaxed_in": "r²SCAN+rVV10", "starting_structure": "a calculated one from the Alexandria database"}, "ground_state": {"method": "r²SCAN+rVV10", "program": "dft", "energy_above_hull_meV_per_atom": 79}, "notes_on_the_results": {"notes": ["By their coarse meshes of k-points, the list's energies can be several meV off.", "The crystal's relaxation began in space group P-3m1 with 11 atoms in the primitive cell, and didn't keep that symmetry.", "The magnetic order is undecided, since the states that were compared may fill their orbitals differently. The values are for the one that ends lowest. Spins are parallel out to 4.78 Å, and opposed in all of the Fe–Fe pairs at 4.95 Å and in all at 5.01 Å. The spins form alternating (0 1 −1) layers, 3.6 Å apart.", "This is the lowest state found from 23 collinear starts. The list's distances and energies, per Fe, are from rougher runs with fewer k-points, on one structure close to the final one. With the two compared states relaxed and with the full k-points, this state lies 26 meV per Fe below parallel spins. The list leaves out further states.", "This order drops a symmetry axis through the Fe ions, whose partly filled d level can then take a filling of its orbitals that parallel spins may have missed. So its difference from parallel spins may not be a coupling of the spins, and the order is in doubt."]}}